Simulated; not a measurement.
{"formula": "AcBi3S6", "space_group": "P2_1/m", "property": "relaxed structure and formation energy", "method": {"name": "r²SCAN+rVV10", "program": "dft", "known_error": "On compounds with a large volume per atom in our tests, it missed measured formation enthalpies by 0.06 eV per atom and volumes by 1.7% on average."}, "notes": ["A learned potential took the relaxation's first steps, and DFT finished it. No distortion of lower symmetry was looked for, except any that an order of spins or orbitals brings, so the crystal may be unstable against one.", "The values with spin–orbit coupling rest on a further run, with no atom moved. All the others leave it out. In our tests on four compounds of Pb, formation energies lay 0.12 eV per atom below measured enthalpies on average without the coupling, and 0.03 below with it.", "The hull is built from a list of measured and predicted phases of these elements, in the same method. Most of those were relaxed by a learned potential and then loosely by DFT, which in a few left the potential's cell as it was.", "Without spin–orbit coupling, which lowers free atoms of Tl, Pb, Bi and Po, the cohesive energy is too high.", "A label such as Bi1 counts that element's sites, in the structure's order.", "The formation energy is relative to rhombohedral Bi, fcc Ac and orthorhombic S₈.", "Our list of phases has no other structure of this formula, so none was compared.", "Actinium has no stable isotope, so this crystal is radioactive.", "Without spin–orbit coupling, the gap in r²SCAN+rVV10 of a compound of Pb, Bi or Po can be far wider than the real one, as it is in PbTe and Bi₂Te₃.", "With spin–orbit coupling a gap in r²SCAN+rVV10 is usually too narrow, so it needn't be nearer the real one than the gap without."], "structure": {"cell": {"a": 11.604, "b": 4.088, "c": 11.766, "beta": 107.63}, "sites": [["Bi", "2e", 0.0551, 0.25, 0.1645], ["Bi", "2e", 0.3445, 0.25, 0.9042], ["Bi", "2e", 0.814, 0.25, 0.5206], ["Ac", "2e", 0.4545, 0.25, 0.3059], ["S", "2e", 0.0256, 0.25, 0.3835], ["S", "2e", 0.0996, 0.25, 0.9259], ["S", "2e", 0.3816, 0.25, 0.5353], ["S", "2e", 0.5745, 0.25, 0.8969], ["S", "2e", 0.6994, 0.25, 0.2486], ["S", "2e", 0.7572, 0.25, 0.7247]], "relaxed_in": "r²SCAN+rVV10", "before_relaxation": {"source": "a calculated one from the Open Quantum Materials Database", "space_group": "P2_1/m", "cell": {"a": 11.816, "b": 4.12, "c": 11.839, "beta": 107.82}, "sites": [["Bi", "2e", 0.0575, 0.25, 0.1636], ["Bi", "2e", 0.3445, 0.25, 0.9026], ["Bi", "2e", 0.8078, 0.25, 0.5248], ["Ac", "2e", 0.4563, 0.25, 0.3061], ["S", "2e", 0.0332, 0.25, 0.3845], ["S", "2e", 0.0964, 0.25, 0.9224], ["S", "2e", 0.3857, 0.25, 0.5348], ["S", "2e", 0.5708, 0.25, 0.8968], ["S", "2e", 0.6976, 0.25, 0.2508], ["S", "2e", 0.7523, 0.25, 0.7279]]}}, "values": {"formation_energy_eV_per_atom": -0.986, "energy_above_hull_meV_per_atom": 0, "cohesive_energy_eV_per_atom": 3.98, "band_gap_eV": 1.65, "gap_is_direct": true, "least_direct_gap_eV": 1.65, "density_g_per_cm3": 6.53, "volume_Å3_per_atom": 26.6, "magnetic_order": "none", "formation_energy_with_spin_orbit_eV_per_atom": -0.886, "band_gap_with_spin_orbit_eV": 1.03, "least_direct_gap_with_spin_orbit_eV": 1.13, "dimensions_of_bonding": 3, "is_polar": false, "nearest_neighbours_Å": {"Bi–S": 2.67, "Ac–S": 3.02}, "neighbours": {"Bi1 and Bi2": "6 S at 2.67 to 3.03 Å [BiS₆ octahedron, uneven bonds, angles 83 to 100°]", "Bi3": "7 S at 2.68 to 3.32 Å", "Ac": "8 S at 3.02 to 3.13 Å", "S1": "4 Bi (1 at 2.70, 2 at 2.76 and 1 at 3.32 Å)", "S2": "4 Bi (2 at 2.72, 1 at 2.93 and 1 at 3.00 Å)", "S3": "2 Bi at 2.98 Å and 3 Ac (2 at 3.02 and 1 at 3.06 Å)", "S4": "3 Bi (1 at 2.70 and 2 at 3.03 Å) and 2 Ac at 3.08 Å", "S5": "3 Bi (2 at 2.67 and 1 at 3.07 Å, the nearest two 100° apart) and 1 Ac at 3.11 Å", "S6": "3 Bi (1 at 2.68 and 2 at 2.98 Å) and 2 Ac at 3.13 Å"}, "lowest_mixture_of_other_formulas": [{"formula": "Bi2S3", "space_group": "Pnma", "share_of_atoms": 0.75, "formation_energy_eV_per_atom": -0.454, "structure_is_from": "the Materials Project"}, {"formula": "Ac2S3", "space_group": "Pnma", "share_of_atoms": 0.25, "formation_energy_eV_per_atom": -2.557, "structure_is_by_analogy": true}], "energy_above_that_mixture_meV_per_atom": -6}, "notes_on_the_results": {"notes": ["Through its 6 S, Bi1 shares edges with 6 Bi and 1 Ac, and corners with 4 Bi (Bi–S–Bi 121 to 142°) and 2 Ac. Through its 6 S, Bi2 shares edges with 4 Bi and 3 Ac, and corners with 5 Bi (Bi–S–Bi 121 to 130°) and 2 Ac. Through its 7 S, Bi3 shares a face with 1 Ac, edges with 6 Bi and 2 Ac, and corners with 3 Bi and 2 Ac. Through its 8 S, Ac shares faces with 1 Bi and 2 Ac, edges with 6 Bi and 2 Ac, and corners with 6 Bi.", "The relaxed crystal is itself among the listed phases, one from OQMD.", "No moments survive from a start with parallel spins.", "The band gap is direct, at the zone-boundary point k = (0.5, 0, 0). Here k is in the reciprocal axes of the conventional cell."]}, "run_times": {"relaxation_and_ground_state": ["The learned potential PET-MAD, first guess at the structure, which DFT may not use (20 atoms): 15 s on 4 vCPUs (Intel Xeon).", "r²SCAN+rVV10 single point, 2 runs (20 atoms): 75 s (16 k-points) and 1.9 min (18 k-points, spin-polarised) on 4 vCPUs (Intel Xeon Platinum 8488C).", "r²SCAN+rVV10 relaxation (20 atoms, 18 k-points, 13 steps): 3.0 min on 16 vCPUs (AMD EPYC).", "r²SCAN+rVV10 relaxation (20 atoms, 84 k-points, 2 steps): 2.8 min on 4 vCPUs (Intel Xeon 6975P-C).", "r²SCAN+rVV10 single point with band energies, 3 runs (20 atoms, 18 k-points): from 62 s (bands at 11 k-points) to 1.9 min (bands at 67 k-points) on 4 vCPUs (Intel Xeon 6975P-C), summing to 4.2 min.", "r²SCAN+rVV10+SOC single point with band energies, 2 runs (20 atoms, 16 k-points): 5.2 min (bands at 14 k-points) and 44 min (with a search for the band edges over many further k-points) on 16 vCPUs (Intel Xeon).", "Together these used 15 vCPU-hours."]}}